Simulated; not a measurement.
{"formula": "AcCrSbO6", "space_group": "Cc", "property": "magnetic ground state among collinear orders", "method": {"name": "r²SCAN+U (U = 1 eV on Cr)", "program": "dft", "known_error": "On oxides and halides with a U in our tests, it told rightly whether a magnet has a net moment or is an antiferromagnet in 158 of 184, missed measured ordered moments by 0.3 μB on average, and gave an order to 10 of 11 that really have none."}, "notes": ["The moments are spins alone, and a site's is that within a sphere whose radius is about 0.4 of its atom's shortest bond.", "A label such as O3 counts that element's sites, in the structure's order.", "The values with spin–orbit coupling rest on a further run, with no atom moved and the spins started along c. All the others leave it out.", "In our tests on oxides, the gap in r²SCAN with a U missed measured ones by 0.5 eV on average, and was about as often too wide as too narrow.", "With a U, an order of the d orbitals can distort a crystal far more than it really does."], "caution": "Some of these results are doubtful; see the notes after them.", "structure": {"cell": {"a": 5.158, "b": 9.039, "c": 10.751, "beta": 90.71}, "sites": [["Cr", "4a", 0, 0.1637, 0], ["Ac", "4a", 0.0026, 0.496, 0.75], ["Sb", "4a", 0.0095, 0.1653, 0.4999], ["O", "4a", 0.1277, 0.0012, 0.8964], ["O", "4a", 0.193, 0.307, 0.8988], ["O", "4a", 0.2135, 0.3098, 0.3973], ["O", "4a", 0.3161, 0.1911, 0.101], ["O", "4a", 0.3244, 0.1893, 0.6031], ["O", "4a", 0.3987, 0.4903, 0.6023]], "relaxed_in": "r²SCAN+U (U = 1 eV on Cr)", "starting_structure": "a calculated one from the Alexandria database"}, "values": {"magnetic_order": "antiferromagnetic", "kind_of_order_is_decided_in_this_method": true, "net_moment_μB_per_formula_unit": 0.0, "site_moments_μB": {"Cr": [1.69, -1.69], "O3": [0.06, -0.06], "O6": [0.06, -0.06]}, "with_spin_orbit": {"sizes_of_spin_moments_μB": {"Cr": 1.69}}, "without_it_on_the_same_k_points": {"sizes_of_spin_moments_μB": {"Cr": 1.69}}, "list_of_orders": [{"order": "the ground state's order (spins opposed in none of the Cr–Cr pairs at 5.16 Å, all at 5.20 Å and all at 6.19 Å)", "energy_meV_per_magnetic_atom": -1.6}, {"order": "spins opposed in none of the Cr–Cr pairs at 5.16 Å, all at 5.20 Å and half at 6.19 Å", "energy_meV_per_magnetic_atom": -1.2}, {"order": "spins opposed in none of the Cr–Cr pairs at 5.16 Å, all at 5.20 Å and none at 6.19 Å", "energy_meV_per_magnetic_atom": -0.8}, {"order": "spins opposed in all of the Cr–Cr pairs at 5.16 Å, half at 5.20 Å and half at 6.19 Å", "energy_meV_per_magnetic_atom": -0.6}, {"order": "parallel spins", "energy_meV_per_magnetic_atom": 0}]}, "ground_state": {"method": "r²SCAN+U", "program": "dft", "energy_above_hull_meV_per_atom": 17}, "notes_on_the_results": {"notes": ["By their coarse meshes of k-points, the list's energies can be several meV off.", "The crystal's relaxation began in space group P-31c with 18 atoms in the primitive cell, and didn't keep that symmetry.", "Spins are parallel out to 5.16 Å, and opposed in all of the Cr–Cr pairs at 5.20 Å and in half at 6.14 Å. The spins form alternating (100) layers, 2.6 Å apart.", "This is the lowest state found from 12 collinear starts. The list's distances and energies, per Cr, are from rougher runs with fewer k-points, on the structure relaxed from parallel spins. With the two compared states relaxed and with the full k-points, this state lies 1.6 meV per Cr below parallel spins. The list leaves out further states, from −0.4 up.", "The electrons with a U may settle in several states, and this is the lowest that a search found in this cell. The orbitals with a U have less symmetry than the starting structure, and the atoms were free to follow. A run that starts from free atoms' orbitals, with high parallel spins, ends instead in a metal. That lies 19 meV per atom above the lowest state that a search of the orbitals finds, with both on a starting guess that a learned potential had relaxed and DFT hadn't."]}}